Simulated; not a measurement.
{"formula": "CrNiRuAl", "space_group": "F-43m", "property": "plasma frequency and Fermi velocity", "method": {"name": "r²SCAN", "program": "The DFT code and BoltzTraP2 26.3.1", "known_error": "In our tests on 28 metals, its plasma frequencies missed the measured ones by 13% in the median and were mostly too high, most of all in the magnets Fe and FeSn, at 1.7 and 2.6 times the measured."}, "notes": ["BoltzTraP2 interpolated the bands from 328 irreducible k-points. The sums over the Fermi surface are at 300 K, without spin–orbit coupling. The plasma frequency is Drude's, unscreened. All electrons are taken to have one mean free path λ, which isn't calculated. Correlations that make electrons heavier are left out.", "These are the figures of the magnetic order that is given, and can change much with that order.", "The remaining notes are on the crystal's structure and ground state.", "r²SCAN puts the magnetic metals Cr, Fe and Co too low in energy beside many of their compounds, so one that has been made can seem unstable, most of all where that element is among its competing phases.", "r²SCAN can give a metal moments that are too large, or that the real one lacks, and can choose the wrong order."], "values": {"plasma_frequency_eV": 2.07, "rms_fermi_velocity_1e5_m_per_s": 2.18, "resistivity_times_mean_free_path_1e-16_ohm_m2": 27.1, "spin_polarisation_of_current_percent": 100}, "structure": {"cell": {"a": 5.863}, "sites": [["Cr", "4a", 0, 0, 0], ["Ni", "4c", 0.25, 0.25, 0.25], ["Ru", "4d", 0.75, 0.75, 0.75], ["Al", "4b", 0.5, 0.5, 0.5]], "relaxed_in": "r²SCAN", "starting_structure": "a calculated one from the Open Quantum Materials Database"}, "ground_state": {"method": "r²SCAN", "program": "dft", "energy_above_hull_meV_per_atom": 51, "magnetic_order": "ferromagnetic"}, "notes_on_the_results": {"notes": ["The mean plasma frequency is 2.07 eV for the majority spin and 0.04 eV for the minority spin, which add in squares. In these sums the two spins have 0.43 and 0.00 states per eV and atom. With one relaxation time, the current's spin polarisation is 100%, in favour of the majority spin."]}, "run_times": {"this_property": ["r²SCAN single point with band energies, 5 runs (4 atoms, 16×16×16 k-mesh, spin-polarised): from 34 s (bands at 328 k-points) to 62 s (bands at 320 k-points) on 4 vCPUs (Intel Xeon), summing to 4.0 min.", "BoltzTraP2, band interpolation and Boltzmann transport, 3 runs (4 atoms, 9 bands): from 6 s (56 irreducible k-points) to 8 s (328 irreducible k-points) on 4 vCPUs (AMD EPYC), summing to 21 s.", "Together these used 18 vCPU-minutes."]}}